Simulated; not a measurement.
{"step": "NH2* → NH* + H*", "covered_by": "NH*, 10 in the cell, or 9.8 a nm²", "face": "Ru(0001)", "about": "Part of a network of reactions for the thermal atomic layer deposition of Ru on itself. The slab was cut from the crystal at rev-vdW-DF2's lattice (a = 2.711, c = 4.276 Å), and is 6.4 Å thick, with its lowest 50% of atoms held. In rev-vdW-DF2's tests of this slab with Cl, CO and an adatom, a finer k-mesh than the energies' moved an energy of adsorption by up to 0.01 eV (0.5%), a wider cell (where the site was the same) by 0.01 eV (0.6%), and more held layers by 0.07 eV (3.3%), where the percentages are of those energies' mean size.", "method": "Plane-wave PAW DFT in our DFT code. rev-vdW-DF2 made the structures and vibrations, from starts that learned potentials proposed, and r²SCAN+rVV10, optB88-vdW and RPBE are single points on those structures. optB88-vdW is close kin to rev-vdW-DF2, so their agreement shows little. RPBE has no dispersion, so it binds large fragments too weakly, to the slab and to each other. A star marks what is adsorbed. Energies are electronic, with no zero-point energy unless they say so. PET-MAD ran with D3 dispersion. The slab is Ru64, with its lowest 32 atoms held, in a cell of 1.02 nm² by 22.5 Å, with a dipole correction. Its k-mesh is 2×2 shifted for structures and 3×3 shifted for energies, which are extrapolated from a Gaussian smearing of 0.2 eV. Each energy had a search for lower electronic states. rev-vdW-DF2's also tested for a magnet, and the other methods have spin only where it found one. In a bond or a structure the slab's atoms are marked (s) and the layer's (l), and z is from the slab's highest atom under the layer alone. Atoms count as bonded within 1.22 times the sum of their covalent radii plus 0.1 Å, and hollows of different stacking aren't told apart. Wavenumbers are with the slab held still, so by the reduced mass the stretch of a bond to one of its atoms is too low, by up to about half where that atom is much the lighter. The layer is held still too, so the stretch of a heavy atom's bond to one of its light atoms can be several times too low. The layer's copies are spectators, and whatever the equation names is added to them. Every structure has that same count, which stay whole on the slab but are arranged anew, and its energy is taken against the layer alone, as its own search arranged it, which needn't be the lowest way. What is added can squeeze the spectators into the rest of a small cell, which can cost more than on a wide face at this coverage. Only a metal atom that is added, bare or in a complex, may bond to spectators, and not if one of its ligands is their like. Any other bond to one counts as another species, and so as another step. Whether such a layer would form, or last at a process's temperature, isn't tested here. Each reactant and product is at its lowest found, in a cell of its own with the whole layer.", "the_layer_alone_in_rev-vdW-DF2": {"copies_by_their_bonds": {"N to 3 Ru": 10}}, "search": "The learned potential PET-MAD began 18 scans and 40 guesses with the bonds half made, tried tops in 112 further arrangements of the spectators, and refined the lowest. DFT tried 3 of its lowest paths, and a lower one may exist. Moves between sites, of the spectators too, are taken to be faster than the step.", "known_errors": ["Against 15 barriers of small molecules on Ru, Rh, Ir and NiAl, derived from measurements (three are those of functionals that match molecular beams, one of them RPBE), the mean absolute error was 0.41 eV (46% of the mean size) in rev-vdW-DF2, 0.50 (55%) in r²SCAN+rVV10, 0.35 (39%) in optB88-vdW and 0.16 (18%) in RPBE. On average rev-vdW-DF2 put the 7 from the gas 0.56 eV (77%) too low, the 5 splittings on the surface 0.29 eV (31%) too low and the 3 recombinations 0.28 eV (22%) too high. In rev-vdW-DF2, 29 differences between them of over 0.2 eV (0.87 on average) were 58% off, and 86% had the right sign. So rev-vdW-DF2 missed our pass mark (0.2 eV and 25%, with differences under 50% off and 85% right in sign). RPBE met it. Trends between faces are barely tested. No measured case had a halogen, a precursor or a large ligand, or was on Mo or a silicide.", "That check is of clean faces. Among spectators only two values were checked, water's binding among O on Ru and CO's barrier to burning among O on Rh (with 0.44 of a layer, against the measured 0.5), and the mean absolute error was 0.18 eV (20% of the mean size) in rev-vdW-DF2, 0.33 (37%) in r²SCAN+rVV10, 0.18 (21%) in optB88-vdW and 0.27 (30%) in RPBE. These are too few for a pass.", "A lower arrangement may exist. A fragment that is no step's reactant has seldom had such a start.", "Of 161 random states and tops on covered faces, a search twice as long from another seed found one lower by over 0.1 eV for 29 (18%), by 1.12 eV at most, and only a higher one for 25. It found one for 1 of the 2 that had none.", "In 14 random cases with no spin in the narrower cells, VASP's r²SCAN+rVV10 gave the saddles' heights over their two ends within 0.008 eV of this program's on average (1.0% of their mean size), and 0.04 eV at worst."], "outcome": "The top is a saddle that was converged on DFT's forces, with a negative curvature along its mode. DFT relaxations from its two sides gave the structures before and after it. Those could stop at 0.05 eV/Å, so either may be a shelf and no true minimum.", "top_above_the_reactants_eV": {"covered": {"rev-vdW-DF2": 1.12, "r²SCAN+rVV10": 1.15, "optB88-vdW": 1.24, "RPBE": 1.3, "range": "0.18 eV, 15% of their mean size (0.12 eV without RPBE)"}, "clean": {"rev-vdW-DF2": 0.69, "r²SCAN+rVV10": 0.69, "optB88-vdW": 0.75, "RPBE": 0.79}}, "top_above_the_products_eV": {"covered": {"rev-vdW-DF2": 1.07, "r²SCAN+rVV10": 1.16, "optB88-vdW": 1.07, "RPBE": 1.04, "range": "0.12 eV, 11% of their mean size (0.09 eV without RPBE)"}, "clean": {"rev-vdW-DF2": 1.37, "r²SCAN+rVV10": 1.46, "optB88-vdW": 1.37, "RPBE": 1.34}}, "reaction_energy_eV": {"covered": {"rev-vdW-DF2": 0.04, "r²SCAN+rVV10": -0.01, "optB88-vdW": 0.17, "RPBE": 0.26, "range": "0.27 eV, 225% of their mean size (0.18 eV without RPBE)", "signs": "too near zero to tell"}, "clean": {"rev-vdW-DF2": -0.68, "r²SCAN+rVV10": -0.77, "optB88-vdW": -0.62, "RPBE": -0.55}}, "rise_of_the_top_from_the_clean_face_eV": {"rev-vdW-DF2": 1.22, "r²SCAN+rVV10": 1.2, "optB88-vdW": 1.27, "RPBE": 1.48, "range": "0.28 eV, 22% of their mean size (0.07 eV without RPBE)", "signs": "agree"}, "rates": {"about": "By transition-state theory, at kT/h over the highest in free energy of the top and the two sides, with no tunnelling, diffusion or count of equivalent paths. Where two fragments meet, a constant is per site, and is to be multiplied by both coverages. The adsorbate's atoms vibrate harmonically on a rigid slab, with imaginary modes and those under 50 cm⁻¹ raised to that, which understates the entropy of what is loosely bound. They leave out the layer's own vibrations and the entropy of its arrangements.", "°C": [200, 300, 400], "forward": {"rev-vdW-DF2_zero_point_change_to_the_top_eV": -0.17, "rev-vdW-DF2_prefactor_over_the_top_at_300_°C_per_s": "7.7e+12", "log10_rate_constant_per_s": {"rev-vdW-DF2": [2.8, 4.6, 5.9], "r²SCAN+rVV10": [2.4, 4.3, 5.6], "optB88-vdW": [1.5, 3.5, 5.0], "RPBE": [0.8, 2.9, 4.5], "range": [2.0, 1.7, 1.4], "range_without_RPBE": [1.3, 1.1, 0.9]}}, "backward": {"rev-vdW-DF2_zero_point_change_to_the_top_eV": -0.04, "rev-vdW-DF2_prefactor_over_the_top_at_300_°C_per_s": "1.7e+13", "log10_rate_constant_per_s": {"rev-vdW-DF2": [2.2, 4.2, 5.6], "r²SCAN+rVV10": [1.2, 3.4, 4.9], "optB88-vdW": [2.2, 4.2, 5.6], "RPBE": [2.5, 4.4, 5.8], "range": [1.3, 1.0, 0.9], "range_without_RPBE": [1.0, 0.8, 0.7]}}}, "in_rev-vdW-DF2": {"apart": {"NH2*": "N to 2 Ru", "H*": "H to 3 Ru", "NH*": "N to 3 Ru"}, "along_the_path": {"before": {"eV_against_the_top_on_the_structures_mesh": -0.78, "parting_N1–H2_Å": 1.03, "bonded": "N to 2 Ru"}, "top": {"eV_against_the_top_on_the_structures_mesh": 0.0, "parting_N1–H2_Å": 1.4, "bonded": "N to 3 Ru; H to 1 Ru"}, "after": {"eV_against_the_top_on_the_structures_mesh": -0.77, "parting_N1–H2_Å": 2.3, "bonded": "N to 3 Ru; H to 1 Ru"}}, "at_the_top": {"bonds_to_the_slab_Å": {"N1–Ru(s)": [2.03, 2.03, 2.1], "H2–Ru(s)": [1.72]}, "own_bonds_Å": {"N1–H3": 1.03}, "bader_charge_e": -0.53, "bader_charges_e": {"N1": -0.94, "H2": 0.06, "H3": 0.35}, "work_function_eV": {"the_layer_alone": 2.71, "with_it": 2.41}, "wavenumbers_cm-1": "1102i 370 376 427 600 657 1027 1736 3310", "to_the_nearest_spectators_Å": ["N1–N(l) 3.06", "N1–N(l) 3.07", "H2–N(l) 3.19"], "structure_Å": "N1 0.00 0.00 1.27; H2 1.19 0.70 1.52; H3 -0.17 -0.11 2.28; Ru(s) 0.00 -1.49 -0.11; Ru(s) -1.29 0.75 -0.10; Ru(s) 1.31 0.76 -0.19; N(l) -0.05 -3.06 1.11; N(l) -2.67 1.49 1.12; N(l) 1.39 3.85 1.10"}}, "run_times": ["a search for a fragment's layers with the learned potential PET-MAD (104 atoms): 1,012 s on 16 vCPUs (AMD EPYC).", "anneals by molecular dynamics, and relaxations with a learned potential, and not DFT (84 atoms): 112 s on one shared H100.", "relaxations with a learned potential, and not DFT (84 atoms): 1 s on one shared H100.", "rev-vdW-DF2 relaxation of a slab in our DFT code, 4 runs (84 atoms): 34 to 59 s each on 16 vCPUs (AMD EPYC).", "rev-vdW-DF2 single point on a slab in our DFT code, with a search for lower electronic states, 3 runs (84 to 87 atoms): 15 to 217 s each on 16 vCPUs (AMD EPYC).", "a search for a fragment's poses with the learned potential PET-MAD (67 atoms): 60 s on 16 vCPUs (AMD EPYC).", "a search for a step's saddles with the learned potential PET-MAD, 2 runs (67 to 87 atoms): 300 to 587 s each on 16 vCPUs (AMD EPYC).", "a search for a fragment's poses among spectators with the learned potential PET-MAD (87 atoms): 140 s on 16 vCPUs (AMD EPYC).", "rev-vdW-DF2 search for a saddle and its ends in our DFT code, with the learned potential PET-MAD choosing the steps (87 atoms): 468 s on 16 vCPUs (AMD EPYC).", "r²SCAN+rVV10 single point on a slab in our DFT code, with a search for lower electronic states, 2 runs (84 to 87 atoms): 105 to 114 s each on 16 vCPUs (AMD EPYC).", "optB88-vdW single point on a slab in our DFT code, with a search for lower electronic states, 2 runs (84 to 87 atoms): 36 to 63 s each on 16 vCPUs (AMD EPYC).", "RPBE single point on a slab in our DFT code, with a search for lower electronic states, 2 runs (84 to 87 atoms): 31 to 43 s each on 16 vCPUs (AMD EPYC).", "rev-vdW-DF2 force constants of an adsorbate by finite differences in our DFT code (87 atoms): 249 s on 16 vCPUs (AMD EPYC)."]}